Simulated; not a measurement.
{"formula": "SmScO3", "space_group": "Pnma", "property": "the elastic constants, and the bulk, shear and Young's moduli", "method": {"name": "small strains, starting from the crystal as relaxed in RPBE", "program": "our DFT code", "run_in": "RPBE", "as_run": ["Our DFT code strained the relaxed crystal, in RPBE."], "in_general": "The cell is strained slightly along each independent direction, its atoms are relaxed, and the elastic constants are read from the stresses, in the ground state's own method and magnetic order. The moduli are Hill's means for a dense polycrystal at 0 K. They say how a perfect crystal gives at first, and nothing of when it yields or breaks. Our DFT code, VASP or ABINIT gives the forces and stresses, and our own scripts fit the constants to them. Outside our DFT code they also relax the atoms, and they correct VASP's stress for its cutoff.", "caveats": ["Our PAW files hold the 4f electrons of Sm in the core, as those of a trivalent ion, so its 4f moments and levels are left out unless a method treats that shell by name."]}, "notes": ["Our DFT code strained the relaxed crystal, in RPBE."], "values": {"bulk_modulus_in_GPa": 148, "shear_modulus_in_GPa": 77, "Young's_modulus_in_GPa": 197}, "structure": {"cell": {"a": 5.844, "b": 8.129, "c": 5.59}, "sites": [["Sm", "4c", 0.058, 0.25, 0.4815], ["Sc", "4a", 0, 0, 0], ["O", "4c", 0.4517, 0.25, 0.6192], ["O", "8d", 0.1981, 0.5631, 0.697]], "relaxed_in": "RPBE", "starting_structure": "a measured one from the Crystallography Open Database"}, "notes_on_the_results": {"notes": ["Elastic constants in GPa (atoms relaxed under strains of about 1%, x along a and y in the plane of a and b): C₁₁ = 276, C₁₂ = 102, C₁₃ = 105, C₂₂ = 203, C₂₃ = 96.2, C₃₃ = 264, C₄₄ = 77.1, C₅₅ = 71.8, C₆₆ = 93.6.", "A polycrystal, by Hill's mean: bulk modulus 148 GPa, shear modulus 76.9 GPa, Young's modulus 197 GPa, Poisson's ratio 0.28."]}, "run_times": {"this_calculation": ["Our DFT code, RPBE relaxation in a fixed cell for the elastic constants, 7 runs (20 atoms, 72 k-points): from 11 s to 30 s (both of those: 5 steps) on 16 vCPUs, summing to 2.1 min."]}}